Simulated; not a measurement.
{"formula": "Mo3Cr", "space_group": "Fm-3m", "property": "plasma frequency and Fermi velocity", "method": {"name": "r²SCAN", "program": "The DFT code and BoltzTraP2 26.3.1", "known_error": "In our tests on 28 metals, its plasma frequencies missed the measured ones by 13% in the median and were mostly too high, most of all in the magnets Fe and FeSn, at 1.7 and 2.6 times the measured."}, "notes": ["BoltzTraP2 interpolated the bands from 5216 irreducible k-points. The sums over the Fermi surface are at 300 K, without spin–orbit coupling. The plasma frequency is Drude's, unscreened. All electrons are taken to have one mean free path λ, which isn't calculated. Correlations that make electrons heavier are left out.", "These are the figures of the magnetic order that is given, and can change much with that order.", "The remaining notes are on the crystal's structure and ground state.", "r²SCAN puts the magnetic metals Cr, Fe and Co too low in energy beside many of their compounds, so one that has been made can seem unstable, most of all where that element is among its competing phases.", "r²SCAN can give a metal moments that are too large, or that the real one lacks, and can choose the wrong order."], "structure": {"cell": {"a": 6.181}, "sites": [["Mo", "4a", 0, 0, 0], ["Mo", "8c", 0.25, 0.25, 0.25], ["Cr", "4b", 0.5, 0.5, 0.5]], "relaxed_in": "r²SCAN", "starting_structure": "a calculated one from the Alexandria database"}, "values": {"plasma_frequency_eV": 5.43, "rms_fermi_velocity_1e5_m_per_s": 5.87, "resistivity_times_mean_free_path_1e-16_ohm_m2": 10.4, "spin_polarisation_of_current_percent": -13}, "ground_state": {"method": "r²SCAN", "program": "dft", "energy_above_hull_meV_per_atom": 116, "magnetic_order": "ferrimagnetic"}, "notes_on_the_results": {"notes": ["The mean plasma frequency is 3.59 eV for the majority spin and 4.08 eV for the minority spin, which add in squares. In these sums the two spins have 0.20 and 0.28 states per eV and atom, with root-mean-square velocities of 5.97 and 5.79 × 10⁵ m/s. With one relaxation time, the current's spin polarisation is 13%, in favour of the minority spin."]}, "run_times": {"this_property": ["r²SCAN single point with band energies, 8 runs (4 atoms, 15×15×15 k-mesh, spin-polarised): from 13 s (bands at 56 k-points) to 21 s (bands at 320 k-points) on 4 vCPUs (AMD EPYC), summing to 2.3 min.", "r²SCAN single point with band energies, 8 runs (4 atoms, 15×15×15 k-mesh, spin-polarised): from 10 s (bands at 752 k-points) to 13 s (bands at 1,044 k-points) on 16 vCPUs (AMD EPYC), summing to 91 s.", "BoltzTraP2, band interpolation and Boltzmann transport, 5 runs (4 atoms, 10 bands): from 12 s (120 irreducible k-points) to 58 s (1,903 irreducible k-points) on 4 vCPUs (AMD EPYC), summing to 2.1 min.", "BoltzTraP2, band interpolation and Boltzmann transport (4 atoms, 10 bands, 5,216 irreducible k-points): 6.9 min on 32 vCPUs (AMD EPYC).", "Together these used 4.4 vCPU-hours."]}}